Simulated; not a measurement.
{"formula": "NiAu6Zn3", "space_group": "P2_1/m", "property": "Bader charges", "method": {"name": "r²SCAN, with Bader's analysis of the density", "program": "our DFT code", "known_error": "In our tests on over 100 crystals, our DFT code's and VASP's mean charges of an element differed by 0.01 e in the median, and by about 0.3 e at most, in perchlorates, where our DFT code's match a calculation with all the electrons."}, "notes": ["Sites are numbered by element in the order of the structure's list, and are given only where an element's atoms differ by 0.05 e or more.", "A Bader charge is not an oxidation state: in a salt it's usually smaller, and in an alloy it also counts how the atoms share the space.", "Our own script averages the atoms' charges, and gives any maximum of the density on a bond between two like atoms of a non-metal or metalloid to those atoms.", "Electrons between the atoms, as in an electride, count as an atom's unless the density has a maximum there.", "The values leave out spin–orbit coupling."], "values": {"mean_charges_e": {"Ni": 0.27, "Au": -0.37, "Zn": 0.65}, "charges_of_unlike_sites_e": {"Au1": -0.44, "Au2": -0.32, "Au3": -0.25, "Au4": -0.42, "Au5": -0.4, "Au6": -0.4, "Zn1": 0.66, "Zn2": 0.68, "Zn3": 0.62}, "mean_basin_volumes_Å3": {"Ni": 11.3, "Au": 18.6, "Zn": 11.3}}, "structure": {"cell": {"a": 7.468, "b": 4.551, "c": 9.882, "beta": 110.79}, "sites": [["Ni", "2e", 0.1094, 0.25, 0.0718], ["Au", "2e", 0.1009, 0.25, 0.5768], ["Au", "2e", 0.2846, 0.25, 0.3605], ["Au", "2e", 0.5023, 0.25, 0.6624], ["Au", "2e", 0.5141, 0.25, 0.1707], ["Au", "2e", 0.7276, 0.25, 0.9793], ["Au", "2e", 0.9338, 0.25, 0.7927], ["Zn", "2e", 0.3169, 0.25, 0.8821], ["Zn", "2e", 0.7041, 0.25, 0.4748], ["Zn", "2e", 0.9053, 0.25, 0.2653]], "relaxed_in": "r²SCAN", "starting_structure": "a calculated one from the Alexandria database"}, "ground_state": {"method": "r²SCAN", "program": "our DFT code", "energy_above_hull_meV_per_atom": 54, "magnetic_order": "none"}, "run_times": {"this_property": ["Our DFT code, r²SCAN single point with Bader charges (20 atoms, 288 k-points): 55 s on 16 vCPUs (Intel Xeon)."]}}